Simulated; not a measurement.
{"formula": "BiAsSe3", "space_group": "P2_1/m", "property": "Seebeck coefficient against doping and temperature", "of": {"carriers": "holes"}, "method": {"name": "Boltzmann equation at a constant relaxation time, on HSE06's bands with spin–orbit coupling, as our own script fitted them to its levels and r²SCAN's", "program": "The DFT code and BoltzTraP2 26.3.1", "known_error": "In our tests on 16 doped crystals with gaps under 1 eV in r²SCAN, it missed 66 measured coefficients by 20 μV/K in the median, and nine in ten by under 70. Our checks add no k-points between the lines that a note describes, so a value can occasionally be off by several times what they show, above all where many bands cross near an edge, as in a supercell."}, "notes": ["Each mass is that of one parabolic band with as many holes and the same conductivity or Seebeck coefficient. Those are of the holes alone, and count the undoped crystal's own among them.", "The values without an axis are for grains of all orientations side by side. In so low a symmetry the axes are the conductivity's principal ones, which are found anew at each doping and temperature.", "While one sign of carrier conducts, the coefficient depends on how the relaxation time changes with energy, and not on its length. The second set of values has scattering in proportion to the density of states, which in doped crystals missed measurements by more, nearly always falling short, and sometimes had the wrong sign.", "The highest power factor is sought among the dopings of 10¹⁷ to 10²¹ per cm³ that give the coefficient the carriers' own sign, and leave the Fermi level within 0.5 eV of the gap.", "Doping only moves the Fermi level in the static crystal's bands, which is crude at 10²¹ per cm³. Phonon drag and polarons are left out, and whether the crystal can be so doped or so heated isn't calculated.", "The remaining notes are on the crystal's structure and ground state.", "Without spin–orbit coupling, the gap in r²SCAN+rVV10 of a compound of Pb, Bi or Po can be far wider than the real one, as it is in PbTe and Bi₂Te₃.", "With spin–orbit coupling a gap in r²SCAN+rVV10 is usually too narrow, so it needn't be nearer the real one than the gap without."], "caution": "Some of these results are doubtful; see the notes after them.", "values": {"net_doping_per_cm3": [1e+18, 1e+19, 1e+20, 1e+21], "seebeck_coefficient_microvolt_per_K": {"300 K": [542, 345, 163, 49], "600 K": [611, 442, 250, 92], "900 K": [32, 425, 302, 126]}, "seebeck_coefficient_with_scattering_by_density_of_states_microvolt_per_K": {"300 K": [483, 288, 112, 10], "600 K": [439, 374, 185, 35], "900 K": [-276, 192, 232, 66]}, "seebeck_coefficient_by_axis_microvolt_per_K": {"best conducting": {"300 K": [542, 345, 164, 48], "600 K": [604, 441, 249, 86], "900 K": [-31, 411, 297, 119]}, "second": {"300 K": [540, 343, 161, 49], "600 K": [622, 440, 248, 100], "900 K": [152, 453, 306, 137]}, "third": {"300 K": [548, 352, 172, 57], "600 K": [606, 453, 261, 97], "900 K": [86, 416, 308, 127]}}, "conductivity_over_relaxation_time_1e18_per_ohm_m_s": {"300 K": [0.04, 0.39, 3.8, 28], "600 K": [0.034, 0.33, 3.2, 25], "900 K": [0.14, 0.3, 2.7, 22]}, "conductivity_over_relaxation_time_by_axis_1e18_per_ohm_m_s": {"best conducting": {"300 K": [0.067, 0.67, 6.4, 48], "600 K": [0.058, 0.56, 5.5, 41], "900 K": [0.27, 0.52, 4.5, 35]}, "second": {"300 K": [0.042, 0.41, 3.9, 26], "600 K": [0.035, 0.34, 3.3, 25], "900 K": [0.12, 0.31, 2.8, 23]}, "third": {"300 K": [0.01, 0.1, 0.99, 8.5], "600 K": [0.0097, 0.093, 0.91, 7.6], "900 K": [0.043, 0.09, 0.79, 6.6]}}, "undoped_seebeck_coefficient_microvolt_per_K": {"300 K": -430, "600 K": -178, "900 K": -85}, "undoped_seebeck_coefficient_with_scattering_by_density_of_states_microvolt_per_K": {"300 K": -1022, "600 K": -500, "900 K": -313}, "undoped_seebeck_coefficient_by_axis_microvolt_per_K": {"best conducting": {"300 K": -608, "600 K": -279, "900 K": -143}, "second": {"300 K": null, "600 K": 58, "900 K": 28}, "third": {"300 K": -302, "600 K": -43, "900 K": -11}}, "undoped_conductivity_over_relaxation_time_1e18_per_ohm_m_s": {"300 K": 5.6e-06, "600 K": 0.0097, "900 K": 0.15}, "undoped_conductivity_over_relaxation_time_by_axis_1e18_per_ohm_m_s": {"best conducting": {"300 K": 1.1e-05, "600 K": 0.02, "900 K": 0.28}, "second": {"300 K": 3.7e-06, "600 K": 0.0068, "900 K": 0.12}, "third": {"300 K": 1.8e-06, "600 K": 0.0028, "900 K": 0.043}}, "undoped_carriers_of_each_sign_per_cm3": {"300 K": 43000000000000.0, "600 K": 9.9e+16, "900 K": 2.1e+18}, "fermi_level_below_the_valence_band_top_eV": {"300 K": [-0.1, -0.04, 0.04, 0.2], "600 K": [-0.26, -0.14, -0.01, 0.18], "900 K": [-0.37, -0.26, -0.08, 0.15]}, "conductivity_mass_in_electron_masses": {"300 K": [0.71, 0.72, 0.75, 1.0], "600 K": [0.84, 0.85, 0.87, 1.1], "900 K": [1.0, 1.0, 1.0, 1.3]}, "seebeck_mass_in_electron_masses": {"300 K": [1.5, 1.5, 1.5, 1.7], "600 K": [1.6, 1.6, 1.6, 1.6], "900 K": [1.6, 1.6, 1.6, 1.6]}, "highest_power_factor_over_relaxation_time_1e10_W_per_m_K2_s": {"300 K": 10, "600 K": 25, "900 K": 37}, "doping_at_that_power_factor_per_cm3": {"300 K": 1e+20, "600 K": 4e+20, "900 K": 6e+20}, "seebeck_coefficient_at_that_power_factor_microvolt_per_K": {"300 K": 138, "600 K": 153, "900 K": 166}, "gap_of_these_bands_eV": 0.67}, "structure": {"cell": {"a": 7.271, "b": 4.131, "c": 10.79, "beta": 108.06}, "sites": [["Bi", "2e", 0.2299, 0.25, 0.4986], ["As", "2e", 0.6315, 0.25, 0.14], ["Se", "2e", 0.0034, 0.25, 0.666], ["Se", "2e", 0.3005, 0.25, 0.0021], ["Se", "2e", 0.5091, 0.25, 0.3353]], "relaxed_in": "r²SCAN+rVV10", "starting_structure": "a calculated one from the Alexandria database"}, "ground_state": {"method": "r²SCAN+rVV10", "program": "dft", "energy_above_hull_meV_per_atom": 133, "magnetic_order": "none"}, "notes_on_the_results": {"notes": ["The bands are r²SCAN's, corrected by a fit to HSE06's own levels at 48 k-points. Near the edges the fit misses a point that is left out of it by about 10 meV, on average.", "The bands have a gap of 0.67 eV, against a gap of 0.44 eV in r²SCAN with spin–orbit coupling. HSE06 was made self-consistent on a thin k-mesh, which can widen a narrow gap by about 0.05 eV.", "Within 0.3 eV of their top, the valence bands have maxima at a point near k = (0.5, 0.17, 0) (2 valleys) and at a point near k = (0.5, 0.18, 0) (2 valleys, 0.19 eV lower). Here k is in the reciprocal axes of the conventional cell. Valleys with a barrier of under 15 meV between them count as one. Where two bands cross, the interpolation can make the crossing look like a valley.", "The sums count the calculated bands' states within 1.2 eV of the band edges, with BoltzTraP2's limit on the Fermi function's argument (fd._FD_XMAX) set to 60. For the second set, our script finds the mean squared velocity at each energy in bins of 0.005 meV, on up to eight randomly shifted k-meshes.", "BoltzTraP2 interpolated the bands from 2,386 k-points that symmetry leaves distinct, and misses further points near the edges by about 1 meV. The crystal's lattice planes lie up to 10.3 Å apart, so each k-point near a band edge was put on a line of 16 across the zone, at right angles to those planes. As a check, the sums were repeated with lines of half as many, and with a Fourier series that is smoother from one line to the next, each time with other random shifts. That changes the given tables of Seebeck coefficients and conductivities by 2% or less, with a coefficient's size taken as at least 86 μV/K and at most 500. Any that it changes by over 5%, or doesn't give, is null, as is an axis's coefficient wherever its conductivity is. So is any mass or power factor that rests on one, or itself changes by over 10%, or whose best doping isn't settled.", "The undoped crystal's own electrons and holes change the coefficient by 10 μV/K or more up to 10¹⁸ per cm³ at 600 K and up to 10¹⁹ at 900 K, and the second set's often at heavier doping and lower temperature too. Those values hang on the gap, and on giving electrons and holes the same relaxation time.", "The undoped values hang on the gap, and the coefficient above all on the assumption that electrons and holes have the same relaxation time. At 300 and 600 K they hold only for a perfect crystal, since a real one's defects can outnumber so few carriers."]}, "run_times": {"this_property": ["r²SCAN single point, 2 runs (10 atoms): 9 s (36 k-points) and 18 s (120 k-points) on 4 vCPUs (AMD EPYC).", "r²SCAN single point with band energies, 2 runs (10 atoms, 80 k-points): 14 s (bands at 54 k-points) and 16 s (bands at 149 k-points) on 16 vCPUs (AMD EPYC).", "r²SCAN single point with band energies (10 atoms, 80 k-points, bands at 15 k-points): 17 s on 4 vCPUs (AMD EPYC).", "r²SCAN+SOC single point with band energies, 10 runs (10 atoms, 60 k-points): from 9 s (bands at 6 k-points) to 1.7 min (bands at 88 k-points) on 16 vCPUs, summing to 6.7 min.", "Gaussian-process model of a hybrid's correction to the bands, 4 runs: 1 s each on 4 vCPUs (AMD EPYC), summing to 4 s.", "HSE06+SOC single point with band energies, 3 runs (10 atoms, 12 k-points, light settings): from 68 s to 2.8 min (both of those: bands at 12 k-points) on 16 vCPUs, summing to 6.7 min.", "r²SCAN+SOC single point with band energies, 20 runs (10 atoms, 60 k-points): from 79 s to 2.8 min (both of those: bands at 96 k-points) on 16 vCPUs (Intel Xeon), summing to 40 min.", "BoltzTraP2, band interpolation and Boltzmann transport, 3 runs (10 atoms, 7 bands): from 40 s (1,463 irreducible k-points) to 68 s (2,386 irreducible k-points) on 4 vCPUs (Intel Xeon), summing to 2.5 min.", "BoltzTraP2, band interpolation and search for valleys (10 atoms, 7 bands, 468 irreducible k-points): 12 s on 4 vCPUs (Intel Xeon).", "Together these used 14 vCPU-hours."]}}